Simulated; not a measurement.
{"formula": "Y3CuSiS7", "space_group": "P6_3", "property": "surface energy and band edges", "of": {"face": "(1 1 -2 0)", "termination": "Y, with YS at 0.35 Å beneath it as cut"}, "method": {"name": "r²SCAN on a slab, with HSE06 for the band edges that are marked so", "program": "dft", "known_error": "In our tests on ten faces, ionisation energies were on average 0.4 eV off in HSE06 and 0.8 in r²SCAN, and up to 1.1 and 1.7 too low (MgO), and seven faces' affinities 0.3 and 0.4 eV off on average, and up to 0.9 and 1.2; the surface energy is untested."}, "notes": ["The band edges are the crystal's own, and leave out the face's states in the gap.", "The cut parts a slightly buckled plane of atoms, and a face that ends in the whole plane can have very different values.", "The cut breaks 16.4 Y–S (2.76 to 3.14 Å) and 2.0 Y–Cu (3.11 Å) bonds per nm², for the two new faces together.", "The Y–Cu pairs were taken for bonds by their distances alone. Here those atoms are at most weakly bonded to each other, so those pairs are better read as contacts.", "The slab is bare and stoichiometric. A learned potential (PET-OMat) chose its cut and starting positions, from which r²SCAN relaxed it, with its middle held. A reconstruction may have been missed.", "The remaining notes are on the crystal's structure and ground state.", "r²SCAN puts Cu's and Ag's filled d levels too high, so such a compound's gap is typically 0.6 to 1.1 eV too narrow, and can close."], "structure": {"cell": {"a": 9.887, "c": 5.704}, "sites": [["Y", "6c", 0.1291, 0.3574, 0], ["Cu", "2a", 0, 0, 0.4558], ["Si", "2b", "1/3", "2/3", 0.5892], ["S", "2b", "1/3", "2/3", 0.2209], ["S", "6c", 0.0941, 0.2565, 0.4713], ["S", "6c", 0.1072, 0.5835, 0.7375]], "relaxed_in": "r²SCAN", "starting_structure": "a calculated one from the Materials Project", "slab": {"atoms": 120, "thickness_A": 24.7, "surface_cell": {"a": 5.7, "b": 17.12, "gamma": 90.0}}}, "values": {"surface_energy_J_per_m2": 0.91, "ionisation_energy_eV": 4.53, "electron_affinity_eV": 2.47, "ionisation_energy_hse06_eV": 5.0, "electron_affinity_hse06_eV": 2.25, "gap_at_face_eV": 1.31, "filled_surface_states_above_valence_top_eV": 0.56, "empty_surface_states_below_conduction_bottom_eV": 0.19, "tensile_surface_stress_averaged_over_directions_N_per_m": 0.3, "outer_atoms_move_out_from_slab_middle_A": {"Y": -0.36}}, "ground_state": {"method": "r²SCAN", "program": "dft", "energy_above_hull_meV_per_atom": 0, "magnetic_order": "none"}, "notes_on_the_results": {"notes": ["Another cut of this face gives 0.97 J/m²."]}, "run_times": {"this_property": ["The learned potential PET-OMat, first guess at the structure, which DFT may not use (24 atoms): 12 s on 4 vCPUs (Intel Xeon).", "The learned potential PET-OMat, screening and relaxations of candidate slabs, 5 runs (at most 128 atoms): from 64 s (1 face) to 5.1 min (13 faces) on 16 vCPUs (Intel Xeon), summing to 11 min.", "r²SCAN relaxation in a fixed cell, 6 runs (cell with vacuum): from 26 s (48 atoms, 6 k-points, 5 steps) to 1.9 min (120 atoms, 3 k-points, 6 steps) on 16 vCPUs (AMD EPYC), summing to 6.4 min.", "r²SCAN single point, 23 runs: from 20 s (72 atoms, 3 k-points, cell with vacuum) to 8.6 min (120 atoms, 30 k-points, cell with vacuum) on 16 vCPUs (AMD EPYC), summing to 48 min.", "r²SCAN single point, 5 runs (24 atoms): from 23 s to 45 s (both of those: 36 k-points) on 4 vCPUs (AMD EPYC), summing to 2.8 min.", "r²SCAN single point with band energies, 3 runs (bands at 18 k-points, cell with vacuum): from 1.9 min (72 atoms, 12 k-points) to 6.3 min (120 atoms, 8 k-points) on 16 vCPUs (AMD EPYC), summing to 12 min.", "r²SCAN single point with band energies (24 atoms, 36 k-points, bands at 1 k-point): 26 s on 4 vCPUs (AMD EPYC).", "HSE06 single point with band energies (24 atoms, 36 k-points, bands at 2 k-points): 61 s on 16 vCPUs (AMD EPYC).", "HSE06 single point, 3 runs (cell with vacuum): from 22 min (48 atoms, 6 k-points) to 37 min (72 atoms, 3 k-points) on 16 vCPUs (AMD EPYC), summing to 88 min.", "Together these used 45 vCPU-hours.", "These runs were for 9 cuts of its faces together."]}}